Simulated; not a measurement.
{"formula": "CsHoCdTe3", "space_group": "Cmcm", "property": "point defect", "of": {"defect": "Li on Cd's site"}, "method": {"name": "r²SCAN+rVV10 supercell at one k-point, searched from several starting structures in PBEsol, corrected for its size, and set against HSE06's band edges", "program": "VASP 6.6.1, with our DFT code for the band edges and the permittivity, and pydefect 0.10.1 for the correction", "known_error": "Twenty-four acceptors' levels were 0.26 eV from measured ones on average, and mostly too deep; formation energies were 0.5 eV off for Schottky and Frenkel pairs, nearly all in halides, and a like calculation of neutral oxygen vacancies was 0.8 eV off."}, "notes": ["Charges from +1 to −1 were calculated, in a supercell of 48 atoms whose images lie 10.7 Å apart. There, at one mean-value k-point, away from Γ, VASP relaxed nine defect structures with PBEsol, and then, with r²SCAN+rVV10, the best at each charge that the defect held. A relaxation stops, often at its first step in the second functional, once it is predicted to gain under 4 meV more in the first or 8 meV in the second, and that gain is counted. One that runs out of steps may have up to 50 meV left. The size correction (after Kumagai and Oba) uses a static permittivity of 7.3 to 14.3 by axis.", "Only the nearest neighbours are listed, so longer bonds may be left out.", "The remaining notes are on the crystal's structure and ground state.", "Ho is calculated as trivalent, with its 4f electrons held in the core, so their moment and levels are left out. Its PAW file is pslibrary's, regenerated with an added f projector that was set by agreement with VASP.", "The gap in r²SCAN+rVV10 is typically 20 to 30% too narrow, by our tests.", "With spin–orbit coupling a gap in r²SCAN+rVV10 is usually too narrow, so it needn't be nearer the real one than the gap without.", "The ground state's values with spin–orbit coupling are our DFT code's without it, plus the changes that VASP finds in r²SCAN, since our DFT code can't add it with our PAW files that hold 4f electrons in the core."], "caution": "The crystal's structure or ground state is in some doubt; see the notes after the results.", "structure": {"cell": {"a": 4.476, "b": 16.729, "c": 11.731}, "sites": [["Cs", "4c", 0, 0.2512, 0.25], ["Ho", "4a", 0, 0, 0], ["Cd", "4c", 0, 0.5414, 0.25], ["Te", "4c", 0, 0.936, 0.25], ["Te", "8f", 0, 0.3758, 0.5442]], "relaxed_in": "r²SCAN+rVV10", "starting_structure": "a measured one from the Crystallography Open Database"}, "values": {"host_band_gap_eV": 2.19, "stable_charges": [0, -1], "transition_levels": [{"charges": "0/-1", "above_valence_band_eV": 0.05, "below_conduction_band_eV": 2.15, "kind": "shallow acceptor"}], "formation_energy_with_fermi_level_at_valence_band_top_eV": {"+1": 1.22, "0": 0.7, "-1": 0.75}, "formation_energy_with_fermi_level_in_mid_gap_eV": -0.35, "growth_for_these_energies": {"favours_the_defect": "most", "chemical_potentials_from_elements_at_0_K_eV": {"Li": -1.79, "Cd": -1.1}, "in_equilibrium_with": ["solid CsHoTe₂ (structure by analogy)", "solid CsHoTe₄ (structure by analogy)", "solid LiHoTe₂ (structure by analogy)", "solid CsLiCdTe₂ from Alexandria"]}}, "ground_state": {"method": "r²SCAN+rVV10", "program": "our DFT code", "energy_above_hull_meV_per_atom": 0, "magnetic_order_without_4f_moments": "none"}, "notes_on_the_results": {"notes": ["Aligned by the mean electrostatic potential, HSE06's valence-band top lies 0.21 eV below r²SCAN+rVV10's, and its conduction-band bottom 0.15 eV above r²SCAN+rVV10's, whose gap is 1.83 eV with the supercell's settings. These values leave out spin–orbit coupling, which narrows the ground state's gap by 0.25 eV. The 4f electrons of Ho are held in the core, so any band edge, level or trapping that they would bring is left out. Unless it is said below, a deep level stays put while those edges move, so its depth changes by that edge's shift.", "The level (0/−1) is shallow: no deeper state of its hole was found by a search that began in PBEsol, and a hydrogen-like model with a calculated band mass of 0.43 free-electron masses binds it by roughly 0.046 eV. No positive state was found to be stable in the gap (though the crossing (+1/−1) lies only 0.23 eV inside the valence band).", "At a charge of −1, it has 4 Te at 2.74 to 2.78 Å, where Cd had 4 Te at 2.78 to 2.85 Å.", "At a charge of +1 it or the atoms near it can rearrange, but the best such structure that was found misses being stable by 0.51 eV where it comes nearest: it has 4 Te at 2.57 to 2.72 Å, where Cd had 4 Te at 2.78 to 2.85 Å, and lies 0.7 Å off the site, and 2 Te atoms have moved 0.8 to 0.9 Å towards the defect's site, and two Te have formed a bond of 2.90 Å.", "With the Fermi level less than 1.44 eV below the conduction-band bottom its energy is below zero, so it would form until it had pushed the Fermi level back.", "The remaining notes are on the crystal's structure and ground state.", "The ground state's band edges weren't searched for again with spin–orbit coupling, so its gap with that may be too wide."]}, "run_times": {"this_property": ["Our DFT code, r²SCAN single point, 2 runs (12 atoms): 14 s (24 k-points) and 29 s (120 k-points) on 4 vCPUs (Intel Xeon).", "Our DFT code, r²SCAN single point with band energies (12 atoms, 24 k-points, bands at 48 k-points): 6 s on 16 vCPUs (AMD EPYC).", "Our DFT code, r²SCAN single point with band energies, 2 runs (12 atoms): 20 s (24 k-points, bands at 8 k-points) and 31 s (81 k-points, bands at 4 k-points) on 4 vCPUs (Intel Xeon).", "Our DFT code, HSE06 single point with band energies (12 atoms, 24 k-points, bands at 1 k-point): 2.5 min on 16 vCPUs (AMD EPYC).", "Our DFT code, r²SCAN DFPT Γ-point phonons, permittivity and Born charges with their ground state (12 atoms, 48 k-points, 256-point k-mesh for the field's response in a reduced basis): 9.7 min on 16 vCPUs (AMD EPYC).", "pydefect, finite-size charge corrections, 9 runs: 2 s each on 4 vCPUs (AMD EPYC), summing to 18 s.", "Its runs, timed or not, include those on the perfect crystal, and any on an element, but not those behind its hull of competing phases."]}}